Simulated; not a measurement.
{"formula": "YCu3V4O12", "space_group": "C2/m", "property": "band gap", "method": {"name": "HSE06, without phonons or spin–orbit coupling", "program": "dft", "known_error": "In our tests on 44 magnetic insulators of 3d metals, HSE06 missed the measured gap, mostly an edge of absorption, by 0.7 eV on average, and was usually too wide."}, "notes": ["Those differ slightly, which adds to the error of any difference between the runs, and can by itself fail a check.", "The least direct gap is taken within one spin.", "HSE06 can hold up moments and open a false gap in a compound that is really a metal, as many with one d electron or a mixed valence are.", "Coordinates of k are in the reciprocal axes of the conventional cell.", "The remaining notes are on the crystal's structure and ground state.", "The crystal's structure is within 0.1 Å of space group Im-3.", "r²SCAN binds monovalent Cu in oxides too weakly against divalent Cu and the metal, by about 0.1 eV for each Cu atom in our test against measurement. So it makes Cu₂O unstable against CuO and Cu, though the real one is stable.", "r²SCAN+U can choose the wrong magnetic order, or give one to a crystal that really has none.", "With a U, an order of the d orbitals can distort a crystal far more than it really does."], "caution": "Some of these results are doubtful; see the notes after them.", "values": {"band_gap_eV": 0.45, "gap_type": "indirect", "valence_top_at": "zone-boundary point k = (0.5, 0.5, 0)", "conduction_bottom_at": "Γ", "least_direct_gap_eV": 0.81, "least_direct_gap_at": "zone-boundary point k = (0, 0, 0.5)", "sizes_of_the_largest_moments_within_atomic_spheres_μB": {"V": 1.33, "Cu": 0.7}}, "structure": {"cell": {"a": 10.331, "b": 7.304, "c": 7.287, "beta": 134.69}, "sites": [["Y", "2a", 0, 0, 0], ["Cu", "2b", 0, 0.5, 0], ["Cu", "2c", 0, 0, 0.5], ["Cu", "2d", 0, 0.5, 0.5], ["V", "4e", 0.25, 0.25, 0], ["V", "4f", 0.25, 0.25, 0.5], ["O", "4i", 0.298, 0, 0.4789], ["O", "4i", 0.2995, 0, 0.1247], ["O", "8j", 0.0021, 0.1777, 0.2999], ["O", "8j", 0.178, 0.2964, 0.1725]], "relaxed_in": "r²SCAN+U (U = 1 eV on V)", "starting_structure": "a calculated one from the Materials Cloud three-dimensional crystals database, as copied in the data set Massive Atomic Diversity"}, "ground_state": {"method": "r²SCAN+U", "program": "dft", "energy_above_hull_meV_per_atom": 41, "band_gap_eV": 0.0, "magnetic_order": "ferrimagnetic"}, "notes_on_the_results": {"notes": ["Both edges belong to the majority spin.", "HSE06's state is the lower of two that were found with the d or f orbitals filled differently, by 2 meV per atom.", "The remaining notes are on the crystal's structure and ground state.", "The crystal's relaxation began in space group Im-3 with 20 atoms in the primitive cell, and didn't keep that symmetry.", "The crystal comes out as a metal with its U, which suits insulators: a U favours moments, and an order of charges or orbitals that would open a gap can be missed."]}, "run_times": {"this_property": ["HSE06 single point with band energies (20 atoms, 100 k-points, bands at 11 k-points, spin-polarised): 3.8 min on 16 vCPUs (AMD EPYC).", "PBEsol+U single point (20 atoms, 16 k-points, spin-polarised): 29 s on 4 vCPUs (AMD EPYC).", "PBEsol+U search for the lowest filling of the orbitals (20 atoms, 16 k-points, spin-polarised, light settings): 6.8 min on 4 vCPUs (AMD EPYC).", "PBEsol+U single point (20 atoms, 16 k-points, spin-polarised): 16 s on 4 vCPUs (AMD EPYC).", "HSE06 single point with band energies, 2 runs (20 atoms, 100 k-points, spin-polarised): 31 min (bands at 11 k-points) and 37 min (bands at 7 k-points) on 16 vCPUs (AMD EPYC).", "Together these used 20 vCPU-hours."]}}